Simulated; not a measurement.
{"formula": "Ni8GaAs2", "space_group": "C2/m", "property": "plasma frequency and Fermi velocity", "method": {"name": "r²SCAN", "program": "The DFT code and BoltzTraP2 26.3.1", "known_error": "In our tests on 28 metals, its plasma frequencies missed the measured ones by 13% in the median and were mostly too high, most of all in the magnets Fe and FeSn, at 1.7 and 2.6 times the measured."}, "notes": ["BoltzTraP2 interpolated the bands from 1334 irreducible k-points. The sums over the Fermi surface are at 300 K, without spin–orbit coupling. The plasma frequency is Drude's, unscreened. All electrons are taken to have one mean free path λ, which isn't calculated. Correlations that make electrons heavier are left out."], "values": {"plasma_frequency_eV": 3.56, "rms_fermi_velocity_1e5_m_per_s": 2.88, "resistivity_times_mean_free_path_1e-16_ohm_m2": 12.1, "lowest_plasma_frequency_eV": 3.07, "highest_plasma_frequency_eV": 3.96, "resistivity_times_mean_free_path_along_best_axis_1e-16_ohm_m2": 10.6, "resistivity_times_mean_free_path_along_worst_axis_1e-16_ohm_m2": 15.1}, "structure": {"cell": {"a": 13.255, "b": 3.629, "c": 5.715, "beta": 112.04}, "sites": [["Ni", "4i", 0.087, 0, 0.4619], ["Ni", "4i", 0.1748, 0, 0.9333], ["Ni", "4i", 0.3422, 0, 0.7636], ["Ni", "4i", 0.4651, 0, 0.2528], ["Ga", "2a", 0, 0, 0], ["As", "4i", 0.3059, 0, 0.3278]], "relaxed_in": "r²SCAN", "starting_structure": "a calculated one from the Alexandria database"}, "ground_state": {"method": "r²SCAN", "program": "dft", "energy_above_hull_meV_per_atom": 51, "magnetic_order": "none"}, "notes_on_the_results": {"notes": ["The plasma frequency is 3.96 eV at 17° from the normal to the ab plane, 3.61 along b and 3.07 at 17° from a, with a root mean square of 3.56. On their own k-mesh, these sums have 0.68 states per eV and atom at the Fermi level.", "The resistivity times λ is 10.6 × 10⁻¹⁶ Ω m² at 13° from the normal to the ab plane, 11.6 along b and 15.1 at 13° from a, with a harmonic mean of 12.1.", "The remaining notes are on the crystal's structure and ground state.", "Another structure of this formula, one from Alexandria in space group Immm, lies 16 meV per atom below the crystal."]}, "run_times": {"this_property": ["r²SCAN single point with band energies, 6 runs (11 atoms, 384 k-points): from 26 s (bands at 180 k-points) to 36 s (bands at 320 k-points) on 16 vCPUs (Intel Xeon), summing to 3.3 min.", "BoltzTraP2, band interpolation and Boltzmann transport, 3 runs (11 atoms, 7 bands): from 5 s (180 irreducible k-points) to 9 s (1,334 irreducible k-points) on 4 vCPUs (AMD EPYC), summing to 20 s.", "Together these used 54 vCPU-minutes."]}}